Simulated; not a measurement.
{"formula": "Sc2O3", "space_group": "Ia-3", "property": "point defect", "of": {"defect": "B on O's site"}, "method": {"name": "HSE06 supercell at one k-point, with the atoms relaxed from where r²SCAN left them after a search in PBEsol, and corrected for its size, with r²SCAN's changes of energy in a larger supercell of 160 atoms", "program": "VASP 6.6.1, with our DFT code for the band gap and the permittivities, and pydefect 0.10.1 for the correction", "known_error": "This sort of defect wasn't checked systematically, but donors' levels deeper than 0.1 eV were 0.3 eV from measured ones on average, and anion vacancies' 0.5 eV; those tests had no larger supercell and no relaxation in the hybrid. This method failed a later check on impurities of many sorts, though it would have passed without the cases in Ge. It missed 11 of 52 measured levels, and we allowed at most a fifth. With each missed one put at a band edge, it was off by 17% of the gap on average, and a guess of mid-gap by 24%. That leaves out 54 more, which it hadn't settled or hadn't been run for. Of the 33 in hosts other than Ge it missed 2, and was off by 9%, against that guess's 24%."}, "notes": ["The remaining notes are on the crystal's structure and ground state.", "The gap in r²SCAN is typically 20 to 30% too narrow, by our tests."], "caution": "Some of these results are doubtful; see the notes after them.", "structure": {"cell": {"a": 9.836}, "sites": [["Sc", "8a", 0, 0, 0], ["Sc", "24d", 0.2859, 0, 0.25], ["O", "48e", 0.0955, 0.1415, 0.6312]], "relaxed_in": "r²SCAN", "starting_structure": "a measured one from the Crystallography Open Database"}, "values": {"host_band_gap_eV": 5.72, "stable_charges": null, "transition_levels": [{"charges": "+3/+2", "above_valence_band_eV": 3.9, "below_conduction_band_eV": 1.81}, {"charges": "+2/0", "above_valence_band_eV": null, "below_conduction_band_eV": null}, {"charges": "0/-1", "above_valence_band_eV": 4.28, "below_conduction_band_eV": 1.44}, {"charges": "-1/-3", "above_valence_band_eV": 5.31, "below_conduction_band_eV": 0.41}], "capture_of_a_carrier": {"charge_before": 2, "captures": "hole", "zero_phonon_line_eV": 3.9, "relaxation_energy_eV": 1.03, "mean_phonon_energy_meV": 63, "huang_rhys_factor": 16.3, "classical_barrier_to_nonradiative_capture_eV": 1.99, "emission_peak_if_radiative_eV": 2.87, "emission_width_at_300_K_eV": 0.66}}, "ground_state": {"method": "r²SCAN", "program": "our DFT code", "energy_above_hull_meV_per_atom": 0, "magnetic_order": "none"}, "notes_on_the_results": {"notes": ["Charges from +3 to −3 were calculated, in a supercell of 80 atoms whose images lie 9.8 Å apart. There, at one mean-value k-point, away from Γ, VASP relaxed 60 defect structures with PBEsol, and then, with r²SCAN, the best at each charge that the defect held. A relaxation stops, often at its first step in the second functional, once it is predicted to gain under 4 meV more in the first or 8 meV in the second, and that gain is counted. One that runs out of steps may have up to 50 meV left. The size correction (after Kumagai and Oba) uses a static permittivity of 15.6.", "VASP then relaxed the perfect cell and seven of the defect's structures in HSE06, on the same lattice. The perfect cell's atoms moved by up to 0.01 Å, which gained 0.01 eV, and the defect's structures were given the same moves beforehand. The valence-band top is the perfect cell's highest level, moved by r²SCAN's step from its k-point to the true top. The gap of 5.72 eV is HSE06's by our DFT code on r²SCAN's structure, plus the 0.02 eV by which relaxing widened it at the cell's k-point.", "The study in r²SCAN has these doubts. The closed shell at a charge of +1 came out unstable beside a stable open one, from whose structure it wasn't started. So a lower form or spin of it may have been missed, and its energy and levels aren't settled. That charge may be the lowest in mid-gap, so the energy there isn't settled. The hybrid started only from its structures, so a level beside a charge of +1 isn't settled here either.", "With r²SCAN, VASP also relaxed the states that are stable or nearly so in a larger supercell, of 160 atoms whose images lie 13.9 Å apart, and corrected them likewise. That changed their energies by +0.10 eV at +3, +0.05 eV at +2, +0.03 eV at +1, −0.04 eV at 0, 0.00 eV at −1, +0.07 eV at −2 and +0.08 eV at −3. HSE06 wasn't run in that cell, and its energies at those charges are given the same changes.", "As the Fermi level rises through the gap, the defect's charge seems to go from +3 to +2, then 0, then −1, then −3. (+3/+2) lies 3.90 eV above the valence-band top and 1.81 eV below the conduction-band bottom. (+2/0) isn't settled, and came out 4.25 eV above the valence-band top and 1.47 eV below the conduction-band bottom. It takes more than one electron at once (negative U), and there the charge +1 lies 0.33 eV higher. (0/−1) lies 4.28 eV above the valence-band top and 1.44 eV below the conduction-band bottom. (−1/−3) lies 5.31 eV above the valence-band top and 0.41 eV below the conduction-band bottom. It takes more than one electron at once (negative U), and there the charge −2 lies 0.31 eV higher.", "Counting from the valence-band top, the study from r²SCAN's energies, in HSE06's gap of 5.70 eV on r²SCAN's structure, has (+3/+2) at 3.71 eV; (+2/0) at 4.06 eV; (0/−1) at 4.17 eV; (−1/−3) at 5.11 eV. Not all of that study's levels are settled.", "At a charge of −3, it has 4 Sc at 2.11 to 2.28 Å, where O had 4 Sc at 2.08 to 2.16 Å, and lies 0.3 Å off the site. At a charge of −1, it has 1 O at 1.55 Å and 1 Sc at 2.24 Å, where O had 4 Sc at 2.08 to 2.16 Å (of which 3 Sc are now 2.41 to 3.62 Å away), and lies 1.4 Å off the site. At a charge of 0, with one unpaired electron and 38% of the atoms' spin on one B, it has 1 O at 1.46 Å and 1 Sc at 2.28 Å, where O had 4 Sc at 2.08 to 2.16 Å (of which 3 Sc are now 2.38 to 3.59 Å away), and lies 1.4 Å off the site. At a charge of +2, with one unpaired electron and 58% of the atoms' spin on two Sc, it has 2 O at 1.40 Å, where O had 4 Sc at 2.08 to 2.16 Å (of which 4 Sc are now 2.44 to 4.37 Å away), and lies 2.1 Å off the site. At a charge of +3, it has 2 O at 1.40 Å, where O had 4 Sc at 2.08 to 2.16 Å (of which 4 Sc are now 2.44 to 4.42 Å away), and lies 2.1 Å off the site.", "At a charge of +1 it can rearrange, but the best such structure that was found misses being stable by 0.33 eV where it comes nearest: it has 2 O at 1.52 Å, where O had 4 Sc at 2.08 to 2.16 Å (of which 4 Sc are now 2.45 to 3.85 Å away), and lies 1.6 Å off the site.", "The defect's own relaxation in HSE06 gained 0.01 eV at +3, 0.02 eV at +2, 0.01 eV at +1, 0.01 eV at 0, 0.01 eV at −1, 0.02 eV at −2 and 0.01 eV at −3.", "At a charge of +2 the defect can capture a hole from the valence-band top, which frees 3.90 eV. The atoms then move, by 1.8 amu^½ Å in mass-weighted distance, and give 1.03 eV to phonons, so the emission peaks at 2.87 eV. Of that relaxation, 0.39 eV is the correction for the cell's size, mostly for the ions' polarisation beyond it. The motion and its forces are only those within the cell. By the forces that set off that motion, the phonons' mean energy is 63 meV, and so the Huang–Rhys factor is 16. That makes the band 0.60 eV wide at half its height in the cold, and 0.66 eV at 300 K. The two states' parabolas cross 2.0 eV up, which is the classical barrier to capture without light. Any error in HSE06's gap passes into these energies. Stiff modes rule the phonons' mean energy, so the Huang–Rhys factor is a lower bound. In our one test, HSE06 put the emission of C in GaN 0.6 eV too low.", "No charge more positive than +3 was calculated, though it may reach one, so a level may be missing. At a charge of +2 and +3 it has moved so far that it is really an interstitial beside a vacancy. Only the nearest neighbours are listed, so longer bonds may be left out.", "HSE06 often makes so wide a gap too narrow, by a few tenths of an eV or, in the widest, by over 2 eV, so levels may lie further from one edge or both than is given, and one just inside the true gap may be missed.", "This defect has no settled list of stable charges in r²SCAN, HSE06 or DD-RSH-CAM, so the functionals aren't compared on those, or on whether it has donor or acceptor levels. Of the levels that can be compared, (−1/−3) differs most: r²SCAN, HSE06 and DD-RSH-CAM put it 90%, 93% and 87% of the way up their gaps, and differ by 6% of the gap. Levels that aren't settled in r²SCAN, HSE06 or DD-RSH-CAM are left out of this comparison, and the functionals may differ more on those. These results aren't independent: each hybrid starts from r²SCAN's structures and spins and tries no other charge, and r²SCAN takes HSE06's band edges.", "The remaining notes are on the crystal's structure and ground state.", "Only estimates put some other structures of this formula higher, so one may still be lower. They rest partly on a stored DFT result in ABINIT's r²SCAN, shifted by a fit to the scale of our DFT code's r²SCAN, and partly on a structure that a learned potential relaxed, and DFT didn't."]}, "run_times": {"this_property": ["Our DFT code, r²SCAN single point (40 atoms, 3×3×3 k-mesh): 9 s on 4 vCPUs (AMD EPYC).", "Our DFT code, HSE06 single point with band energies (40 atoms, 3×3×3 k-mesh, bands at 3 k-points): 2.1 min on 16 vCPUs (AMD EPYC).", "Our DFT code, r²SCAN single point with band energies (40 atoms, 4×4×4 k-mesh, bands at 4 k-points): 6 s on 16 vCPUs (AMD EPYC).", "Our DFT code, r²SCAN DFPT Γ-point phonons, permittivity and Born charges with their ground state (40 atoms, 3×3×3 k-mesh, further k-points of its own for the field's response): 77 s on 16 vCPUs (AMD EPYC).", "pydefect, finite-size charge corrections, 76 runs: 1 to 4 s each on 4 vCPUs, summing to 3.0 min.", "Its runs, timed or not, include those on the perfect crystal, and the semilocal search for the defect's structures."]}}